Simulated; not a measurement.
{"formula": "TlAgFe2I8", "space_group": "C2/m", "property": "magnetic ground state among collinear orders", "method": {"name": "r²SCAN+U+rVV10 (U = 2.5 eV on Fe)", "program": "dft", "known_error": "On oxides and halides with a U in our tests, it told rightly whether a magnet has a net moment or is an antiferromagnet in 158 of 184, missed measured ordered moments by 0.3 μB on average, and gave an order to 10 of 11 that really have none. Its competing phases and elements may have used any of our builds. Put on one zero, their energies agreed within 0.13 meV per atom in nine of ten, but about one magnetic run in fifty ended in another state."}, "notes": ["The moments are spins alone, and a site's is that within a sphere whose radius is about 0.4 of its atom's shortest bond.", "A label such as I1 counts that element's sites, in the structure's order.", "The values with spin–orbit coupling rest on a further run, with no atom moved and the spins started along c. All the others leave it out.", "In our tests on five chlorides and bromides, the gap in r²SCAN with a U was up to 1.5 eV too narrow.", "With spin–orbit coupling a gap in r²SCAN+U+rVV10 is usually too narrow, so it needn't be nearer the real one than the gap without."], "caution": "Some of these results are doubtful; see the notes after them.", "values": {"magnetic_order": "antiferromagnetic", "kind_of_order_is_decided_in_this_method": true, "net_moment_μB_per_formula_unit": 0.0, "site_moments_μB": {"Fe": [3.8, -3.8], "I1": [0.12, -0.12], "I2": [0.11, -0.11], "I3": [0.1, -0.1]}, "with_spin_orbit": {"sizes_of_spin_moments_μB": {"Fe": 3.78}}, "without_it_on_the_same_k_points": {"sizes_of_spin_moments_μB": {"Fe": 3.8}}, "list_of_orders": [{"order": "the ground state's order (spins opposed in all of the Fe–Fe pairs at 5.43 Å, none at 5.84 Å and half at 6.65 Å)", "energy_meV_per_magnetic_atom": -18.6}, {"order": "spins opposed in none of the Fe–Fe pairs at 5.43 Å, none at 5.84 Å and half at 6.65 Å", "energy_meV_per_magnetic_atom": -18.0}, {"order": "spins opposed in all of the Fe–Fe pairs at 5.43 Å, all at 5.84 Å and half at 6.65 Å", "energy_meV_per_magnetic_atom": -17.3}, {"order": "spins opposed in none of the Fe–Fe pairs at 5.43 Å, all at 5.84 Å and all at 6.65 Å", "energy_meV_per_magnetic_atom": -17.2}, {"order": "parallel spins", "energy_meV_per_magnetic_atom": 0}]}, "structure": {"cell": {"a": 11.652, "b": 8.295, "c": 9.882, "beta": 95.23}, "sites": [["Tl", "2a", 0, 0, 0], ["Ag", "2c", 0, 0, 0.5], ["Fe", "4i", 0.3831, 0, 0.7256], ["I", "4i", 0.2522, 0, 0.505], ["I", "4i", 0.2939, 0, 0.9512], ["I", "8j", 0.0176, 0.2522, 0.7222]], "relaxed_in": "r²SCAN+U+rVV10 (U = 2.5 eV on Fe)", "starting_structure": "a calculated one from the Alexandria database"}, "ground_state": {"method": "r²SCAN+U+rVV10", "program": "dft", "energy_above_hull_meV_per_atom": 82}, "notes_on_the_results": {"notes": ["By their coarse meshes of k-points, the list's energies can be several meV off.", "Spins are opposed in all of the Fe–Fe pairs at 5.43 Å and in none at 5.84 Å. The spins form (1 1 −1) layers 1.8 to 3.9 Å apart, two up and two down.", "This is the lowest state found from 13 collinear starts. The list's distances and energies, per Fe, are from rougher runs with fewer k-points, on the structure relaxed from parallel spins. With the two compared states relaxed and with the full k-points, this state lies 19.1 meV per Fe below parallel spins. The list leaves out further states, from −16.3 up.", "In its magnetic order, a distortion shifts atoms by up to 0.02 Å, which is averaged out in the structure that is given.", "The ground state's band edges weren't searched for again with spin–orbit coupling, so its gap with that may be too wide."]}}